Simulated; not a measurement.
{"series": "The resistance of grain boundaries in Pt (fcc): symmetric tilt about [11-2]", "what_changes": "the tilt angle, which is 0° on (1-10). A member keeps its usual name, which may be another description of the same boundary.", "about": "These values are gathered from the members' own records, and the series may have further members that aren't given here. A pair of members is compared in the methods that have both. The methods disagree on it if two put it in opposite orders, each by more than any stated margin, and it's otherwise too close to tell if one is within that margin. Signs are counted likewise. A percentage is null where the mean size is within the margin. Agreement between methods doesn't show that they're right.", "quantities": [{"quantity": "the specific resistance at 300 K, in fΩ m²", "methods_and_checks": ["The resistance leaves out the perfect crystals' ballistic one. This method missed its lab check. As a share of what measured polycrystals show for each boundary crossed, which is itself uncertain by up to twofold, the median resistance of clean coincidence boundaries was about 90% in Al, 20% in Cu and 20% in Ni. Against less certain measurements it was about 50% in Au and 80% in Mo. Aluminium's coherent twin resisted 9 times as much as in its one measurement, in each of two programs. Earlier studies by this method missed too, as real boundaries in bulk metals resisted more than the calculated ones."], "members": [{"member": "Σ75 (7-51)[11-2] symmetric tilt boundary, at 23.1°"}, {"member": "Σ21 (4-21)[11-2] symmetric tilt boundary, at 44.4°"}, {"member": "Σ11 (113)[1-10] symmetric tilt boundary, at 63.0°"}, {"member": "Σ15 (5-12)[11-2] symmetric tilt boundary, at 78.5°"}, {"member": "Σ59 (7-13)[11-2] symmetric tilt boundary, at 85.1°"}, {"member": "Σ5 (210)[001] symmetric tilt boundary, at 101.5°"}, {"member": "Σ35 (513)[11-2] symmetric tilt boundary, at 122.9°"}, {"member": "Σ7 (321)[-111] symmetric tilt boundary, at 135.6°"}, {"member": "Σ83 (735)[11-2] symmetric tilt boundary, at 143.8°"}, {"member": "Σ29 (423)[11-2] symmetric tilt boundary, at 149.6°"}, {"member": "Σ3 (111)[1-10] symmetric tilt boundary, at 180.0°"}]}]}